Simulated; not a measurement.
{"formula": "Ca(SH)Cl", "space_group": "C2/m", "property": "spin–orbit splittings at the band edges", "method": {"name": "r²SCAN with spin–orbit coupling", "program": "dft", "known_error": "In our tests on 11 semiconductors with no atom heavier than tellurium, r²SCAN's split-off energies were typically 5% under the measured ones (in Carrier and Wei, arXiv:cond-mat/0403409), while its gaps are usually too narrow, and its spin splittings have had only one test against measurement (Sakano et al., arXiv:1205.3005)."}, "notes": ["The bands, and so the gap, were made self-consistent with spin–orbit coupling, with no atom moved.", "The crystal has an inversion, which with time reversal keeps every level twofold, so no band's spins are split.", "Coordinates of k are in the reciprocal axes of the conventional cell.", "The remaining notes are on the crystal's structure and ground state.", "The gap in r²SCAN+rVV10 is typically 20 to 30% too narrow, by our tests."], "structure": {"cell": {"a": 12.333, "b": 4.166, "c": 7.327, "beta": 102.36}, "sites": [["Ca", "4i", 0.2417, 0, 0.2378], ["H", "4i", 0.4737, 0, 0.6602], ["S", "4i", 0.3626, 0, 0.6121], ["Cl", "4i", 0.1347, 0, 0.8693]], "relaxed_in": "r²SCAN+rVV10", "starting_structure": "a calculated one, made by putting other elements into a structure from the Materials Project or the Crystallography Open Database and relaxing it with the learned potential PET-OMat"}, "values": {"r²SCAN_gap_without_the_coupling_eV": 4.19, "r²SCAN_gap_with_the_coupling_eV": 4.19, "valence_top_at": "zone-boundary point k = (1, 0, 0)", "conduction_bottom_at": "zone-boundary point k = (0.5, 0.5, −0.5)", "valence_spin_splitting_meV": 0, "valence_spin_splitting_coefficient_α_eV_Å": 0, "conduction_spin_splitting_meV": 0, "conduction_spin_splitting_coefficient_α_eV_Å": 0}, "ground_state": {"method": "r²SCAN+rVV10", "program": "dft", "energy_above_hull_meV_per_atom": 51, "magnetic_order": "none"}, "notes_on_the_results": {"notes": ["Without the coupling, neither edge is a threefold level that lies clear of the other bands, so no split-off energy is given."]}, "run_times": {"this_property": ["r²SCAN single point, 2 runs (8 atoms): 5 s (60 k-points) and 17 s (225 k-points) on 4 vCPUs (Intel Xeon).", "r²SCAN single point with band energies, 2 runs (8 atoms, 60 k-points): 8 s (bands at 17 k-points) and 12 s (bands at 88 k-points) on 4 vCPUs (Intel Xeon).", "r²SCAN+SOC single point with band energies (8 atoms, 60 k-points, with a search for the band edges over many further k-points): 11 s on 16 vCPUs (Intel Xeon).", "Together these used 5.7 vCPU-minutes."]}}